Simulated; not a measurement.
{"film": "amorphous InGaZnO₄ of low density (5.53 g/cm³)", "defect": "an oxygen vacancy", "series": "Oxygen vacancies in amorphous InGaZnO₄ of low density (5.53 g/cm³), from site to site", "method": "Plane-wave PAW DFT in our DFT code, at the one k-point (¼, ¼, ¼) and at the film's own fixed lattice. r²SCAN found the structures, with the middle of a smooth cutoff at 330 eV in the searches and then at 540 eV. HSE06, DD-PBE0 and HISS are single points at those structures, at 510 eV. DD-PBE0 has 1/ε∞ = 0.292 of exact exchange, by the film's calculated ε∞, and HISS is a double range-separated hybrid. An even number of electrons was relaxed without spin, and then tested for a lower magnetic state in r²SCAN, but in the hybrids only at saddles with a narrow gap. \"HSE06, relaxed\" is no single point, but has each structure converged again in HSE06. At each charge DFT relaxed starting structures about the site, and for a full shell that stayed there a learned potential proposed more. The lowest form at the site was taken, which needn't be the lowest in the cell. Where hops were searched, it then settled, step by step, into any lower minimum that it reaches with its electrons kept, either over less than 0.2 eV or, if that minimum is no hop away, by a way no higher than its lowest hop. Values are for the settled form unless they say otherwise. A vacancy lies at that O site of the perfect film which is left over when all O are matched to those by the least movement, so it can move while trapped electrons stay on some of the same metals. An ionised one often settles at another site, and its main level then includes that move. Annealing, which wasn't done, would let an ionised one find lower sites and the glass close up further about it, and so raise its levels. A formation energy has the Fermi level at the conduction edge, counts O from ½O₂ and H from ½H₂ at rest, and has Kumagai and Oba's correction for a charge's images. A level (q/q′) is the Fermi level at which those charges tie. Levels are counted from the same method's conduction edge in the perfect cell, with its atoms at rest, so a negative one is in the gap and a positive one in the band. That edge is at Γ, from a 2×2×2 mesh. Electrons that spread over more than a quarter of the atoms are the band's, and give no value. Atoms' shares and charges, lengths and harmonic wavenumbers are r²SCAN's. A free energy adds the ideal gas and three modes for each atom that comes or goes, and no other change in the film's vibrations or edges. To see whether the glass itself had relaxed, each full shell's form was undone, with any missing O put back in the best of up to 25 holes. A form one hop away wasn't, and may include such a gain. It's the end of one of the lowest few hops, and others may end lower. In, Ga and Zn count as bonded to O within 2.65, 2.35 and 2.5 Å, and to H within 2.45, 2.2 and 2.25. A bond to O is broken or made if it passes that by 0.15 Å on both sides. Coordinates are in Å from the O, the vacant site, the H or the middle of two H.", "film's_making": "The film is modelled by 8 cubic, periodic and stoichiometric cells of 168 atoms, with no surface and no hydrogen of their own. A learned potential cooled each from a melt, at 10 K/ps from 1,900 to 700 K, in a swollen box that it then released, which left it less dense, with wider voids. r²SCAN relaxed the cells to zero pressure, though a cube keeps a shear stress of about 1 GPa, and aged them: it put a vacancy (neutral, and +2) or a proton at each O, or a hydride beside each metal atom, relaxed, undid that and relaxed again, and kept any form that was over 0.04 eV lower with no O–O or metal–metal bond. A wider search can still find lower ones. A sputtered or ALD film isn't made so, and its structure may differ.", "known_errors": "At 34 sites r²SCAN's search was repeated with twice the effort and another seed. Of their 60 forms, 49 kept their energy within 0.05 eV. Seven came out lower, by up to 0.4 eV (about 30% of r²SCAN's gap), and four higher, by up to 0.75. Forms in five compositions were relaxed again in cells eight times as large, in r²SCAN at the lower cutoff and with no new search. Some bare vacancies then gave their electrons to the band, and fell by 0.4 to 1.5 eV (30% of r²SCAN's gap or more), so the small cell can hold forms that a film wouldn't. They were all three neutral ones whose filled level lay within 0.3 eV of the conduction edge, three of 13 from there to 0.7, and seven of nine at +1 within 0.6, but none of 13 deeper forms. With electrons kept at the defect, 39 levels moved by 0.05 eV (root mean square; 4% of that gap), and 81 formation energies by 0.06, but 20 others, in which more than five atoms move over 0.5 Å, by 0.18 (15%). At the same structures, 16 r²SCAN levels differed in VASP by 0.04 eV, and 40 formation energies by 0.07 (root mean squares; 3 and 5% of the gap). From each method's conduction edge, 29 levels lay on average 0.57 eV higher in r²SCAN than in the RPA with G₀W₀'s edge, and 0.40 higher in HSE06 (19 and 14% of G₀W₀'s gap). DD-PBE0's and HISS's differed from the RPA's by 2 and 5% of it (root mean squares), though their gaps are 17% wider. Where the ionised vacancy barely stays at its site, how far it settles depends on the search. ", "lab_check": "We found no measured thermodynamic level or formation energy of this defect in an amorphous film, so those and their trends with composition are unchecked. In crystalline ZnO, each method makes the vacancy deep, with no stable +1 charge, as is observed. Its filled level's depth there was 32% (1.0 eV) less than its absorption peak's energy in HSE06, which misses our bar of 0.8 eV, and 9 to 11% less in DD-PBE0 and HISS. With no bar set, 53 neutral vacancies' filled levels in amorphous InGaZnO₄ were compared with the mean optical depths of states in two sorts of transistor, which were put down to vacancies only by comparison with DFT. On average HSE06's were 17 and 31% too shallow, DD-PBE0's 36 and 13% too deep, and HISS's within 15%. HSE06's gap of amorphous InGaZnO₄ is 21% under measured ones, and DD-PBE0's and HISS's are 8 to 9% over.", "cell": {"atoms": "In24 Ga24 Zn24 O96", "side_Å": 13.19, "film's_density_g/cm³": 5.53}, "site": "cell 8, site 88 (InGa2), an O that was chosen at random, apart from its cell's others", "that_O_in_the_perfect_film": {"its_metals_(and_how_many_O_each_has)": "Ga at 1.82 Å (4 O), Ga at 1.83 Å (4 O), In at 2.10 Å (5 O)", "Bader_charge_e": -1.33, "electron's_potential_energy_over_the_mean_at_O_eV": -0.23, "atoms_within_3.5_Å_xyz": "O 0.00 0.00 0.00; Ga -1.71 0.43 0.49; Ga 0.60 -1.34 -1.09; In 1.07 1.57 0.89; O -1.17 2.07 1.42; O 1.23 0.33 2.54; O -2.01 -0.76 1.86; O -0.33 -1.11 -2.65; O 2.40 -1.04 -1.27; O -2.79 0.32 -0.92; O 1.71 2.17 -1.06; O 0.74 -3.01 -0.37; In -0.48 -0.69 3.27; Zn -2.21 -0.69 -2.47"}, "cell's_gap_eV": {"r²SCAN": 1.25, "HSE06": 2.37, "DD-PBE0": 3.49, "HISS": 3.29, "HSE06, relaxed": 2.42}, "calculated_static_permittivity_in_the_correction": 11.0, "charges": [{"charge": "+2", "starting_structures": "24, of which 4 went to another place or bonding", "film's_change": {"furthest_move": "O by 1.37 Å", "move_over_0.5_Å": "2 O and 2 Ga", "bonds_broken": "1 Zn–O", "bonds_made": "2 Ga–O"}, "atoms_within_3.5_Å_xyz": "In 1.05 1.58 0.81; O 1.29 1.84 -1.17; Ga -2.29 1.01 0.60; O 2.27 -0.85 -0.92; Ga 0.89 -1.82 -1.65; O 1.08 0.32 2.36; O -0.37 -0.81 -2.52; O -2.11 -0.44 1.75; O -1.09 2.24 1.41; O -2.90 0.42 -0.95; O 0.83 -3.13 -0.41; In -0.59 -0.63 3.20; Zn -2.26 -0.64 -2.41", "formation_energy_eV": {"r²SCAN": 4.25, "HSE06": 4.57, "DD-PBE0": 5.55, "HISS": 5.6, "HSE06, relaxed": 4.63}, "of_which_the_images'_correction_in_r²SCAN_eV": 0.4, "a_lower_form_one_hop_away": {"hop": "the vacancy moves", "barrier_in_r²SCAN_eV": 1.21, "formation_energy_eV": {"r²SCAN": 4.16, "HSE06": 4.43, "DD-PBE0": 5.4, "HISS": 5.39, "HSE06, relaxed": 4.47}}}, {"charge": "+1", "starting_structures": "6, of which 1 gave electrons to the conduction band", "trapped_electrons": {"of_the_highest_filled_level": "Ga with 3 O has 23% (and gains 0.41 e), In with 4 O has 15% (and gains 0.27 e)", "closest_of_those_metals": "Ga–In at 2.89 Å, against 3.03 in the perfect film"}, "film's_change": {"furthest_move": "O by 1.46 Å", "move_over_0.5_Å": "2 O, 1 Ga and 1 In", "bonds_broken": "1 In–O and 1 Zn–O", "bonds_made": "1 In–O and 1 Ga–O"}, "trapped_electrons'_Kohn–Sham_level_eV": {"r²SCAN": -0.87, "HSE06": -1.54, "DD-PBE0": -2.55, "HISS": -2.17, "HSE06, relaxed": -1.51}, "formation_energy_eV": {"r²SCAN": 4.13, "HSE06": 4.27, "DD-PBE0": 4.83, "HISS": 5.07, "HSE06, relaxed": 4.3}, "of_which_the_images'_correction_in_r²SCAN_eV": 0.1}, {"charge": "0", "starting_structures": "28, of which 1 gave electrons to the conduction band", "trapped_electrons": {"of_the_highest_filled_level": "Ga with 3 O has 20% (and gains 0.61 e), In with 4 O has 15% (and gains 0.51 e)", "closest_of_those_metals": "Ga–In at 2.60 Å, against 3.03 in the perfect film"}, "film's_change": {"furthest_move": "O by 1.43 Å", "move_over_0.5_Å": "2 O, 1 Ga and 1 In", "bonds_broken": "1 In–O and 1 Zn–O", "bonds_made": "1 In–O and 1 Ga–O"}, "atoms_within_3.5_Å_xyz": "Ga -1.35 0.56 0.48; In 1.19 1.06 0.62; O 2.22 -0.66 -0.82; Ga 0.88 -1.73 -1.58; O -0.34 -0.74 -2.52; O -1.86 -0.74 1.79; O -2.64 0.39 -0.79; O 1.37 0.13 2.55; O 1.75 2.16 -1.19; O -1.43 2.23 1.50; O 0.83 -3.08 -0.37; Zn -2.25 -0.60 -2.37; In -0.43 -0.70 3.27", "trapped_electrons'_Kohn–Sham_level_eV": {"r²SCAN": -0.61, "HSE06": -1.26, "DD-PBE0": -2.23, "HISS": -1.79, "HSE06, relaxed": -1.36}, "formation_energy_eV": {"r²SCAN": 3.77, "HSE06": 3.6, "DD-PBE0": 3.69, "HISS": 4.05, "HSE06, relaxed": 3.6}, "a_lower_form_one_hop_away": {"hop": "the vacancy moves", "barrier_in_r²SCAN_eV": 1.31, "formation_energy_eV": {"r²SCAN": 3.62, "HSE06": 3.49, "DD-PBE0": 3.6, "HISS": 4.01, "HSE06, relaxed": 3.49}}}], "level_(+2/0)_from_the_conduction_edge_eV": {"r²SCAN": -0.24, "HSE06": -0.49, "DD-PBE0": -0.93, "HISS": -0.78, "HSE06, relaxed": -0.52}, "that_level_with_the_lower_forms_one_hop_away_eV": {"r²SCAN": -0.27, "HSE06": -0.47, "DD-PBE0": -0.9, "HISS": -0.69, "HSE06, relaxed": -0.49}, "stable_charge_at_the_conduction_edge,_before_any_hop": {"r²SCAN": "0", "HSE06": "0", "DD-PBE0": "0", "HISS": "0", "HSE06, relaxed": "0"}, "those_methods_agree_on_it": true, "levels_with_every_charge_at_the_chosen_site_eV": {"(+2/+1)": {"r²SCAN": -0.12, "HSE06": -0.3, "DD-PBE0": -0.73, "HISS": -0.53, "HSE06, relaxed": -0.34}, "(+1/0)": {"r²SCAN": -0.36, "HSE06": -0.67, "DD-PBE0": -1.14, "HISS": -1.02, "HSE06, relaxed": -0.7}}, "correlation_energy_U_there,_the_second_electron's_level_less_the_first's_eV": {"r²SCAN": -0.24, "HSE06": -0.37, "DD-PBE0": -0.41, "HISS": -0.49, "HSE06, relaxed": -0.36}, "repeats": [{"method": "Exact exchange with RPA correlation in our DFT code, on r²SCAN's orbitals, with a screening cutoff of 200 eV and at the same k-point and structures. The program warns of so coarse a mesh, but in one InGaZnO₄ cell a 2×2×2 one moved a level and two barriers by under 0.01 eV (about 1% of a barrier). The gap and the edge are G₀W₀'s, on r²SCAN, with a 2×2×2 mesh and a screening cutoff of 100 eV, and the images' correction is r²SCAN's.", "cell's_gap_eV": 2.82, "level_(+2/0)_from_the_conduction_edge_eV": -0.88}], "notes": ["At charge +1, the program warns of unconfirmed_state in relaxed HSE06."], "note_on_the_runs": "A run of rough relaxations has up to four, with the time of all and the steps of the longest.", "run_times": ["rough r²SCAN relaxations of a search, in our DFT code, 41 runs (167 to 168 atoms): 42 to 876 s each on 8 vCPUs (AMD EPYC).", "relaxations with a learned potential, and not DFT, 2 runs (167 atoms): 4 to 6 s each on one shared H100.", "r²SCAN relaxation and single point, in our DFT code, 4 runs (167 to 168 atoms): 212 to 622 s each on 8 vCPUs (AMD EPYC, Intel Xeon).", "single points in HSE06, DD-PBE0, HISS, with the search for lower states, in our DFT code, 4 runs (167 to 168 atoms): 48 to 160 s each on one H200.", "HSE06 relaxation and single point, in our DFT code, 4 runs (167 to 168 atoms): 21 to 72 s each on one H200.", "rough r²SCAN relaxations of a search, in our DFT code, 3 runs (167 atoms): 293 to 341 s each on 4 vCPUs (AMD EPYC).", "the molecule O₂ in each method, in our DFT code (2 atoms): 229 s on 8 vCPUs (AMD EPYC).", "r²SCAN force constants by finite differences, in our DFT code (168 atoms): 232 s on 8 vCPUs (AMD EPYC).", "single point with r²SCAN, then GW, in our DFT code (168 atoms): 52 s on one H200.", "single point with r²SCAN, then the RPA, in our DFT code, 2 runs (167 atoms): 94 to 102 s each on one H200.", "single points in r²SCAN, HSE06, DD-PBE0, HISS, with the search for lower states, in our DFT code (168 atoms): 132 s on one H200.", "single points in HSE06, with the search for lower states, in our DFT code (168 atoms): 52 s on one H200."]}